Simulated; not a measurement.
{"material": "amorphous SiO₂/largely crystalline HfO₂ with an oxide layer of 75% Ac and 25% Pb", "family": "dipole layers between amorphous silica and largely crystalline hafnia", "design": {"dopant": "Pb", "codopant": "Ac", "share": 75}, "added_cations_1e14_per_cm2": {"Ac": 5.44, "Pb": 1.81}, "method": "Learned potentials made this structure. NEP89 quenched the two films, and PET-MAD relaxed them, and then, with every mass set to 25 u, melted the middle of the stack at 5000 K, held it at 3200 K for 4.5 ps, cooled it to 1400 K in 9 ps and then to 100 K, and relaxed it. r²SCAN at 500 eV (PAW, Γ point, dipole correction) then relaxed it for up to 12 steps, towards 0.12 eV/Å. Atoms tagged 0 stayed where the potentials put them, and those tagged 2 moved as one body. The undoped stacks' and crystalline oxides' values were calculated beforehand in the DFT code, with the same PAW files. A threshold shift is the vacuum step of a blank, which is the same stack with a layer of HfO₂, less this stack's.", "check_against_measurements": "This method missed its check: for six elements, differences between mean shifts were 0.32 V off, where 0.25 was allowed and predicting no change gives 0.44. That supports a large change's direction, and not its size. The other quantities are unchecked. No measured shift was compared for Ac. No measured shift was compared for Pb.", "limits": "There is no silicon channel, gate metal or fixed charge, and the layer was put at the interface by hand. The potentials have no explicit long-range electrostatics. PET-MAD's energies favour large dipoles more than r²SCAN's do, so it probably exaggerates differences between layers. The slab's free faces can set its gap. The melt's height is fixed by an assumed volume for each oxide, which the added thickness mostly repeats.", "note": "This is one small glass. Its step scatters from glass to glass by 0.6 to 1.2 V, depending on the layer, so only the mean of many is a prediction. A state's shares are as the DFT code divides it among the atoms, and another division would give other shares.", "zero_of_the_shifts": "The blank only adds HfO₂ to HfO₂, which should shift nothing, yet its vacuum step lies 0.26 ± 0.05 V from that of the stack with no layer, for an unknown cause. So the zero of these shifts is unsure by about that much, and those from the blank were mostly more negative than the measured ones.", "threshold_shift_of_all_cells_V": {"mean": -0.815, "standard_error": 0.072, "cells": 127, "mean_from_the_stack_with_no_layer": -0.549}, "r2SCAN": {"vacuum_step_hafnia_less_silica_eV": -0.939, "slab_gap_eV": 3.944, "highest_filled_state_shares": {"O": 0.94, "Si": 0.0, "Hf": 0.05, "Ac": 0.01, "Pb": 0.0}, "lowest_empty_state_shares": {"O": 0.39, "Si": 0.0, "Hf": 0.61, "Ac": 0.0, "Pb": 0.0}, "threshold_shift_V": -0.738, "largest_force_left_eV_per_angstrom": 0.143, "dopants": {"Ac": {"effective_coordination_number": 5.69, "oxygen_bond_angstrom": 2.534, "share_of_its_oxygens_on_Si": 0.39, "share_of_its_oxygens_on_Hf": 0.75}, "Pb": {"effective_coordination_number": 2.87, "oxygen_bond_angstrom": 2.289, "share_of_its_oxygens_on_Si": 0.67, "share_of_its_oxygens_on_Hf": 0.33}}, "Si_O_Si_bridges": 42, "oxygens_on_one_Si": 12, "O_O_bonds": 0}, "structure_from_the_learned_potentials": {"cell_angstrom": [10.5, 10.5, 30.0], "elements": "O O O O Si O O Si Si Si O O Si O O O O Si Si O O O O O Si Si O Si O O O O O Si Si Si O Si Si Si Si O O O O O O Si O O O O O O O O O O Si Si Si O O Si O O Si O O O Si O O O Hf O O Hf O O O Hf O O Hf O Hf Hf O O O O Hf Hf Hf O O O Hf Hf O O O O O O O Hf Hf Hf Hf O O Hf Hf O O O O Hf O O Hf Hf O Hf O Hf O O O Hf O O O O O O Hf O O O O O Ac O Ac Ac Pb Ac O O Ac O O O Pb O O O O O Ac", "tags": "0100101111100111011011101001101010000000011100100110101000010000011011102121121212222122211211122112222222111111122211111211211212121212222212111111111111111111111", "positions_angstrom": [[6.782, 2.084, 7.549], [9.374, 0.899, 10.349], [2.41, 1.189, 8.346], [6.141, 0.869, 5.31], [1.969, 4.32, 13.759], [6.708, 7.78, 6.578], [6.959, 6.601, 10.44], [9.89, 3.602, 12.253], [0.089, 5.232, 9.88], [9.211, 8.706, 12.393], [2.961, 3.566, 12.654], [4.824, 8.987, 5.43], [7.979, 6.825, 6.996], [5.068, 2.255, 12.024], [4.56, 6.172, 9.976], [1.428, 5.763, 10.591], [10.348, 5.186, 8.231], [2.49, 0.37, 9.76], [8.352, 7.278, 9.931], [9.706, 1.882, 7.952], [1.433, 0.918, 10.847], [8.024, 8.776, 13.498], [9.426, 6.218, 10.397], [5.014, 4.557, 7.746], [5.271, 0.854, 11.154], [10.426, 5.354, 6.616], [1.465, 5.712, 6.164], [8.827, 2.238, 17.137], [2.15, 9.327, 9.385], [2.702, 5.34, 8.442], [9.875, 3.481, 16.918], [10.083, 3.88, 6.059], [10.186, 3.825, 10.662], [9.359, 0.531, 8.786], [7.016, 2.098, 5.936], [4.957, 0.007, 6.038], [5.346, 5.989, 5.488], [6.513, 0.741, 8.406], [1.21, 9.049, 8.07], [5.143, 7.518, 6.098], [9.977, 2.309, 6.405], [8.617, 8.592, 10.859], [10.272, 2.024, 12.57], [1.712, 4.892, 17.896], [9.336, 6.486, 6.12], [7.905, 10.429, 8.425], [3.872, 0.349, 10.571], [2.366, 6.455, 7.315], [0.948, 1.643, 6.07], [6.026, 10.465, 12.228], [6.176, 1.221, 9.892], [7.331, 5.355, 7.185], [2.608, 5.792, 13.948], [8.602, 1.874, 5.596], [3.987, 3.65, 10.102], [1.222, 7.476, 7.86], [6.362, 3.542, 5.536], [3.753, 7.246, 6.961], [2.174, 0.802, 6.75], [5.583, 6.323, 11.221], [5.979, 4.816, 6.466], [10.334, 9.829, 8.345], [5.356, 10.391, 7.635], [4.13, 4.898, 9.063], [1.809, 9.721, 6.722], [10.229, 9.983, 12.376], [4.26, 3.638, 11.698], [3.577, 0.885, 5.93], [8.409, 3.782, 12.813], [5.305, 4.864, 12.073], [10.474, 0.828, 11.52], [8.545, 7.534, 8.316], [7.646, 5.687, 22.864], [9.555, 4.328, 20.342], [2.394, 6.806, 23.161], [2.413, 7.282, 21.045], [4.382, 4.913, 19.748], [9.396, 1.555, 23.162], [5.991, 9.606, 20.771], [7.644, 8.214, 22.672], [10.127, 7.449, 12.886], [4.144, 4.223, 24.261], [4.136, 2.966, 22.678], [5.895, 8.179, 24.624], [2.394, 1.558, 23.162], [5.975, 6.987, 20.95], [5.896, 6.805, 23.156], [4.144, 9.472, 24.259], [2.397, 5.372, 24.69], [6.152, 7.583, 15.161], [0.764, 9.958, 19.113], [0.641, 8.213, 22.674], [7.658, 8.559, 20.487], [1.342, 3.137, 17.08], [3.879, 3.209, 20.618], [5.898, 5.371, 24.684], [0.643, 2.964, 22.68], [1.869, 1.21, 16.762], [2.565, 0.712, 18.682], [5.896, 1.555, 23.16], [9.395, 2.928, 24.632], [2.392, 8.18, 24.63], [5.895, 0.119, 24.687], [2.396, 0.121, 24.688], [4.144, 0.44, 22.868], [7.644, 2.963, 22.676], [0.67, 2.127, 18.896], [5.726, 8.961, 13.694], [7.816, 3.227, 20.51], [0.642, 3.156, 20.641], [4.366, 8.536, 20.636], [7.389, 7.402, 18.683], [9.422, 9.658, 20.875], [0.644, 9.468, 24.259], [7.645, 9.468, 24.257], [9.396, 0.118, 24.689], [7.152, 4.601, 19.208], [6.236, 0.02, 14.998], [3.175, 9.905, 20.014], [9.563, 0.489, 19.316], [9.397, 7.158, 20.862], [7.646, 0.438, 22.87], [2.564, 6.03, 19.365], [5.824, 6.116, 18.954], [9.394, 8.177, 24.627], [0.549, 8.393, 20.544], [2.114, 4.501, 20.686], [7.646, 4.221, 24.257], [4.289, 0.573, 17.449], [9.394, 5.37, 24.686], [3.345, 2.633, 18.713], [0.646, 4.22, 24.263], [2.351, 1.844, 21.031], [5.894, 2.931, 24.628], [7.951, 9.89, 18.876], [0.646, 0.437, 22.869], [0.647, 5.685, 22.87], [2.394, 2.93, 24.634], [9.397, 6.804, 23.157], [4.136, 8.215, 22.674], [9.382, 1.818, 20.989], [4.144, 5.689, 22.869], [5.838, 2.512, 20.629], [2.026, 3.473, 15.152], [3.636, 0.854, 15.17], [9.109, 7.235, 16.303], [7.068, 2.023, 13.854], [9.429, 5.891, 18.362], [8.589, 6.447, 14.328], [5.621, 2.747, 17.62], [5.168, 2.977, 15.076], [5.371, 5.219, 17.157], [7.652, 9.118, 16.646], [9.368, 0.73, 17.058], [0.455, 4.448, 13.189], [3.865, 9.331, 14.073], [1.83, 7.295, 12.086], [4.123, 7.351, 18.919], [0.863, 7.139, 19.0], [8.184, 2.236, 18.688], [5.294, 7.384, 12.368], [7.608, 2.543, 16.15], [4.874, 5.581, 14.904]]}, "structure_after_r2SCAN": {"cell_angstrom": [10.5, 10.5, 30.0], "elements": "O O O O Si O O Si Si Si O O Si O O O O Si Si O O O O O Si Si O Si O O O O O Si Si Si O Si Si Si Si O O O O O O Si O O O O O O O O O O Si Si Si O O Si O O Si O O O Si O O O Hf O O Hf O O O Hf O O Hf O Hf Hf O O O O Hf Hf Hf O O O Hf Hf O O O O O O O Hf Hf Hf Hf O O Hf Hf O O O O Hf O O Hf Hf O Hf O Hf O O O Hf O O O O O O Hf O O O O O Ac O Ac Ac Pb Ac O O Ac O O O Pb O O O O O Ac", "tags": "0100101111100111011011101001101010000000011100100110101000010000011011102121121212222122211211122112222222111111122211111211211212121212222212111111111111111111111", "positions_angstrom": [[6.782, 2.084, 7.549], [9.411, 0.913, 10.342], [2.41, 1.189, 8.346], [6.141, 0.869, 5.31], [2.102, 4.555, 13.587], [6.708, 7.78, 6.578], [6.887, 6.786, 10.349], [10.016, 3.653, 12.185], [0.1, 5.283, 9.869], [9.392, 8.711, 12.319], [3.022, 3.687, 12.524], [4.824, 8.987, 5.43], [7.979, 6.825, 6.996], [5.041, 2.194, 12.006], [4.526, 6.159, 10.01], [1.343, 6.062, 10.49], [10.348, 5.186, 8.231], [2.509, 0.379, 9.758], [8.375, 7.252, 9.921], [9.706, 1.882, 7.952], [1.504, 1.031, 10.832], [8.209, 8.874, 13.393], [9.232, 5.995, 10.37], [5.014, 4.557, 7.746], [5.294, 0.819, 11.114], [10.426, 5.354, 6.616], [1.465, 5.712, 6.164], [9.213, 2.631, 16.783], [2.13, 9.344, 9.389], [2.702, 5.34, 8.442], [10.297, 3.833, 16.602], [10.083, 3.88, 6.059], [10.475, 3.816, 10.626], [9.359, 0.531, 8.786], [7.016, 2.098, 5.936], [4.957, 0.007, 6.038], [5.346, 5.989, 5.488], [6.513, 0.741, 8.406], [1.21, 9.049, 8.07], [5.143, 7.518, 6.098], [9.977, 2.309, 6.405], [8.824, 8.549, 10.782], [10.241, 2.043, 12.552], [1.893, 5.254, 17.865], [9.336, 6.486, 6.12], [7.905, 10.429, 8.425], [3.91, 0.277, 10.527], [2.366, 6.455, 7.315], [0.948, 1.643, 6.07], [6.142, 10.407, 12.074], [6.16, 1.29, 9.855], [7.331, 5.355, 7.185], [2.679, 6.051, 13.574], [8.602, 1.874, 5.596], [4.038, 3.606, 10.039], [1.222, 7.476, 7.86], [6.362, 3.542, 5.536], [3.753, 7.246, 6.961], [2.174, 0.802, 6.75], [5.617, 6.322, 11.206], [5.979, 4.816, 6.466], [10.334, 9.829, 8.345], [5.356, 10.391, 7.635], [4.13, 4.898, 9.063], [1.809, 9.721, 6.722], [10.428, 9.98, 12.286], [4.344, 3.623, 11.628], [3.577, 0.885, 5.93], [8.514, 3.954, 12.595], [5.463, 4.795, 11.958], [10.542, 0.872, 11.491], [8.545, 7.534, 8.316], [8.063, 6.157, 22.534], [9.945, 4.771, 20.12], [2.811, 7.276, 22.83], [2.855, 7.612, 20.776], [4.807, 5.376, 19.519], [9.813, 2.024, 22.832], [6.342, 10.051, 20.375], [8.061, 8.683, 22.342], [10.288, 7.453, 12.792], [4.561, 4.692, 23.93], [4.553, 3.435, 22.347], [6.311, 8.648, 24.293], [2.811, 2.027, 22.832], [6.356, 7.451, 20.636], [6.313, 7.274, 22.825], [4.56, 9.941, 23.928], [2.814, 5.842, 24.36], [6.462, 7.66, 15.066], [1.092, 10.398, 18.665], [1.058, 8.682, 22.344], [8.083, 8.983, 20.156], [1.765, 3.498, 16.928], [4.284, 3.658, 20.293], [6.314, 5.84, 24.354], [1.059, 3.433, 22.349], [2.218, 1.56, 16.646], [2.867, 1.088, 18.603], [6.312, 2.025, 22.83], [9.812, 3.397, 24.302], [2.809, 8.649, 24.3], [6.311, 0.589, 24.357], [2.812, 0.591, 24.358], [4.561, 0.91, 22.538], [8.061, 3.432, 22.346], [1.005, 2.52, 18.678], [5.953, 9.014, 13.641], [8.217, 3.653, 20.186], [1.035, 3.64, 20.334], [4.744, 8.975, 20.293], [7.792, 7.814, 18.378], [9.868, 10.114, 20.541], [1.061, 9.938, 23.929], [8.062, 9.937, 23.927], [9.812, 0.587, 24.359], [7.566, 5.046, 18.931], [6.462, 0.138, 14.866], [3.121, 10.102, 20.038], [9.915, 0.931, 18.99], [9.818, 7.626, 20.544], [8.062, 0.908, 22.54], [2.974, 6.452, 19.128], [6.221, 6.523, 18.618], [9.811, 8.646, 24.296], [1.105, 8.966, 20.198], [2.564, 4.909, 20.478], [8.063, 4.691, 23.927], [4.544, 0.738, 17.552], [9.81, 5.84, 24.356], [3.669, 3.097, 18.392], [1.062, 4.689, 23.933], [2.78, 2.235, 20.68], [6.31, 3.4, 24.298], [8.321, 10.309, 18.575], [1.062, 0.906, 22.539], [1.064, 6.155, 22.54], [2.81, 3.399, 24.304], [9.813, 7.274, 22.827], [4.553, 8.685, 22.344], [9.776, 2.26, 20.687], [4.56, 6.159, 22.539], [6.241, 2.921, 20.323], [2.425, 3.945, 15.053], [3.932, 0.905, 15.164], [9.51, 7.456, 16.023], [7.221, 2.194, 13.631], [9.914, 6.332, 18.174], [8.762, 6.452, 14.282], [6.012, 3.036, 17.388], [5.386, 3.13, 14.941], [5.661, 5.47, 16.958], [8.143, 9.408, 16.336], [9.743, 1.118, 16.738], [0.548, 4.448, 13.183], [4.104, 9.343, 14.067], [1.964, 7.561, 11.966], [4.517, 7.786, 18.593], [1.371, 7.673, 18.706], [8.587, 2.67, 18.357], [5.396, 7.3, 12.44], [7.976, 2.901, 15.806], [4.958, 5.761, 14.744]]}, "run_times": ["melt and quench of 2 cells with the learned potential PET-MAD, 64 runs (163 atoms): 2,033 to 6,212 s each on 4 vCPUs (AMD EPYC, Intel Xeon).", "r²SCAN relaxation, 128 runs (163 atoms): 341 to 1,994 s each on 16 vCPUs (AMD EPYC, Intel Xeon).", "HSE06 single point, 4 runs (163 atoms): 802 to 1,280 s each on 16 vCPUs (AMD EPYC, Intel Xeon)."]}